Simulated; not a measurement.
{"formula": "Ni3CuGa2", "space_group": "P4/mmm", "property": "Bader charges", "method": {"name": "r²SCAN, with Bader's analysis of the density", "program": "our DFT code", "known_error": "In our tests on over 100 crystals, our DFT code's and VASP's mean charges of an element differed by 0.01 e in the median, and by about 0.3 e at most, in perchlorates, where our DFT code's match a calculation with all the electrons."}, "notes": ["Sites are numbered by element in the order of the structure's list, and are given only where an element's atoms differ by 0.05 e or more.", "A Bader charge is not an oxidation state: in a salt it's usually smaller, and in an alloy it also counts how the atoms share the space.", "Our own script averages the atoms' charges, and gives any maximum of the density on a bond between two like atoms of a non-metal or metalloid to those atoms.", "Electrons between the atoms, as in an electride, count as an atom's unless the density has a maximum there."], "caution": "The crystal's structure or ground state is in some doubt; see the notes after the results.", "values": {"mean_charges_e": {"Ni": -0.24, "Cu": 0.0, "Ga": 0.37}, "charges_of_unlike_sites_e": {"Ni1": -0.32, "Ni2": -0.2}, "mean_basin_volumes_Å3": {"Ni": 11.7, "Cu": 11.2, "Ga": 11.5}}, "structure": {"cell": {"a": 2.94, "c": 8.03}, "sites": [["Ni", "1a", 0, 0, 0], ["Ni", "2g", 0, 0, 0.3336], ["Cu", "1d", 0.5, 0.5, 0.5], ["Ga", "2h", 0.5, 0.5, 0.1752]], "relaxed_in": "r²SCAN", "starting_structure": "a calculated one from the Alexandria database"}, "ground_state": {"method": "r²SCAN", "program": "our DFT code", "energy_above_hull_meV_per_atom": 52, "magnetic_order": "none"}, "notes_on_the_results": {"notes": ["The remaining notes are on the crystal's structure and ground state.", "Another structure of this formula, one from Alexandria in space group P-3m1, lies 30 meV per atom below the crystal."]}, "run_times": {"this_property": ["Our DFT code, r²SCAN single point with Bader charges (6 atoms, 1,200 k-points): 27 s on 4 vCPUs (Intel Xeon)."]}}